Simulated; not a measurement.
{"formula": "C18H17Cl2NO5", "space_group": "P1", "property": "band gap", "method": {"name": "HSE06, without phonons or spin–orbit coupling, but for the values that name the coupling", "program": "dft", "known_error": ""}, "notes": ["Coordinates of k are in the reciprocal axes of the conventional cell."], "caution": "The crystal's structure or ground state is in some doubt; see the notes after the results.", "values": {"band_gap_eV": 2.44, "gap_type": "direct", "valence_top_at": "zone-boundary point k = (0.5, 0, 0.5)", "conduction_bottom_at": "zone-boundary point k = (0.5, 0, 0.5)", "least_direct_gap_eV": 2.44, "band_gap_with_spin_orbit_eV": 2.44}, "structure": {"cell": {"a": 4.815, "b": 6.432, "c": 14.66, "alpha": 89.31, "beta": 79.65, "gamma": 75.73}, "sites": [["C", "1a", 0, 0, 0], ["C", "1a", -0.0122, 0.1116, 0.1639], ["C", "1a", 0.0248, 0.0445, 0.2613], ["C", "1a", 0.0568, 0.9256, 0.0942], ["C", "1a", 0.0792, 0.4474, 0.8429], ["C", "1a", 0.1075, 0.2634, 0.7904], ["C", "1a", 0.2723, 0.4163, 0.4505], ["C", "1a", 0.3039, 0.5528, 0.5187], ["C", "1a", 0.4079, 0.4302, 0.3593], ["C", "1a", 0.4725, 0.6995, 0.4961], ["C", "1a", 0.5757, 0.5778, 0.3364], ["C", "1a", 0.6103, 0.7132, 0.4048], ["C", "1a", 0.6943, 0.6377, 0.7643], ["C", "1a", 0.7192, 0.4544, 0.712], ["C", "1a", 0.7938, 0.8712, 0.3834], ["C", "1a", 0.8334, 0.8362, 0.8841], ["C", "1a", 0.8713, 0.6344, 0.8302], ["C", "1a", 0.9245, 0.2699, 0.7268], ["H", "1a", -0.0343, 0.1882, 0.3071], ["H", "1a", 0.0076, 0.8071, 0.4028], ["H", "1a", 0.1602, 0.0842, 0.9671], ["H", "1a", 0.1376, 0.3036, 0.4679], ["H", "1a", 0.2186, 0.446, 0.8933], ["H", "1a", 0.2508, 0.958, 0.2632], ["H", "1a", 0.1908, 0.55, 0.5895], ["H", "1a", 0.2676, 0.1178, 0.7994], ["H", "1a", 0.382, 0.3265, 0.3053], ["H", "1a", 0.4962, 0.8058, 0.5495], ["H", "1a", 0.5371, 0.7842, 0.7542], ["H", "1a", 0.5843, 0.4525, 0.6607], ["H", "1a", 0.6792, 0.5893, 0.2651], ["H", "1a", 0.6907, 1.0216, 0.424], ["H", "1a", 0.7601, 0.1958, 0.1652], ["H", "1a", 0.7807, 0.105, 0.0069], ["H", "1a", 0.9204, 0.8188, 0.1218], ["O", "1a", 0.0226, 0.8154, 0.9423], ["O", "1a", 0.1276, 0.9112, 0.6886], ["O", "1a", 0.6532, 1.0012, 0.8758], ["O", "1a", 0.8304, 0.9127, 0.2871], ["O", "1a", 0.7703, 0.0759, 0.6227], ["N", "1a", -0.0574, 0.0722, 0.6753], ["Cl", "1a", 0.194, 0.3066, 0.1273], ["Cl", "1a", 0.4263, 0.7639, 0.0854]], "relaxed_in": "r²SCAN+rVV10", "starting_structure": "a measured one from the Crystallography Open Database"}, "ground_state": {"method": "r²SCAN+rVV10", "program": "dft", "energy_above_hull_meV_per_atom": 326, "band_gap_eV": 1.63, "magnetic_order": "none"}, "notes_on_the_results": {"notes": ["Spin–orbit coupling doesn't change the gap in r²SCAN on this structure, and so is taken not to change HSE06's.", "The remaining notes are on the crystal's structure and ground state.", "The crystal's relaxation moved far from the starting structure.", "Its volume ends 8% smaller than in the measured structure from which it began. The calculation leaves out thermal and zero-point expansion."]}, "run_times": {"this_property": ["HSE06 single point with band energies (43 atoms, 30 k-points, bands at 6 k-points): 29 s on 32 vCPUs (Intel Xeon).", "r²SCAN single point, 2 runs (43 atoms): 8 s (24 k-points) and 22 s (96 k-points) on 16 vCPUs (AMD EPYC).", "r²SCAN single point with band energies, 3 runs (43 atoms, 24 k-points): from 15 s (bands at 30 k-points) to 26 s (bands at 101 k-points) on 16 vCPUs (AMD EPYC), summing to 58 s.", "r²SCAN+SOC single point with band energies (43 atoms, 24 k-points, with a search for the band edges over many further k-points): 1.9 min on 16 vCPUs (AMD EPYC).", "Together these used 70 vCPU-minutes.", "Of these, the runs added for a study of the band edges with spin–orbit coupling (methods run: r²SCAN, r²SCAN+SOC) used 54 vCPU-minutes.", "A calculation may also rest on runs that weren't added for it."]}}